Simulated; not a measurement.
{"formula": "Sm2Zn(SO4)2(TeO3)2", "space_group": "P-1", "property": "elastic stiffness", "method": {"name": "r²SCAN, from the stresses under strains of about 1% with the atoms relaxed, at 0 K", "program": "our DFT code", "known_error": "In our tests of r²SCAN on semiconductors and insulators without moments, the bulk modulus was typically 6% from the measured one (167 crystals), and the shear modulus 4%, mostly too high (57)."}, "notes": ["The constants are the independent ones, in Voigt's notation, with x along a and y in the plane of a and b.", "The first three moduli are a polycrystal's, as Hill's means of Reuss's and Voigt's bounds, and they give the sound speeds and the Debye temperature. The hydrostatic bulk modulus is a single crystal's, in the limit of zero pressure. The minimum conductivity is Cahill's estimate of what vibrations alone would carry in the same solid fully disordered, at high temperature, and isn't the crystal's.", "An elastically stable crystal can still have unstable vibrations.", "With 4f held in the core, any softening from those electrons' order or their response to a strain is left out. In our tests on 19 such crystals of trivalent lanthanides, eight of them elements, the bulk modulus was typically 4% from the measured one.", "The values leave out spin–orbit coupling.", "The remaining notes are on the crystal's structure and ground state.", "Sm is calculated as trivalent, with its 4f electrons held in the core, so their moment and levels are left out. Its PAW file is pslibrary's, regenerated with an added f projector that was set by agreement with VASP.", "Sm's empty 4f level may really lie below the conduction band, and narrow the gap.", "The gap in r²SCAN is usually too narrow, unless a real 4f level lies inside it.", "The ground state's values with spin–orbit coupling are our DFT code's without it, plus the changes that VASP finds in r²SCAN, since our DFT code can't add it with our PAW files that hold 4f electrons in the core."], "caution": "Some of these results are doubtful; see the notes after them.", "values": {"bulk_modulus_GPa": 46.8, "shear_modulus_GPa": 26.1, "young_modulus_GPa": 66.1, "poisson_ratio": 0.26, "elastically_stable": true, "elastic_constants_GPa": {"C11": 105, "C12": 24.3, "C13": 40.0, "C22": 99.6, "C23": 35.7, "C33": 77.9, "C44": 35.9, "C55": 35.4, "C66": 22.2, "C14": 10.2, "C15": -12.1, "C16": 17.8, "C24": -1.4, "C25": -9.3, "C26": -0.4, "C34": 9.2, "C35": -2.0, "C36": 12.1, "C45": 4.5, "C46": -3.6, "C56": 9.6}, "density_g_per_cm3": 5.1, "hydrostatic_bulk_modulus_GPa": 40.0, "bulk_modulus_bounds_GPa": [40.0, 53.6], "shear_modulus_bounds_GPa": [21.4, 30.8], "universal_anisotropy_index": 2.5, "bulk_over_shear_modulus": 1.79, "young_moduli_along_x_y_z_GPa": [62.6, 78.3, 50.7], "linear_compressibilities_along_x_y_z_per_TPa": [10.3, 4.94, 9.72], "longitudinal_sound_speed_km_per_s": 4.0, "transverse_sound_speed_km_per_s": 2.26, "mean_sound_speed_km_per_s": 2.52, "debye_temperature_K": 310, "minimum_lattice_thermal_conductivity_W_per_m_K": 0.81}, "structure": {"cell": {"a": 5.314, "b": 7.912, "c": 8.184, "alpha": 64.3, "beta": 73.12, "gamma": 85.99}, "sites": [["Sm", "2i", 0.0834, 0.2507, 0.5168], ["Zn", "1a", 0, 0, 0], ["Te", "2i", 0.4815, 0.7312, 0.1573], ["S", "2i", 0.2312, 0.7521, 0.7529], ["O", "2i", 0.0964, 0.5918, 0.7591], ["O", "2i", 0.1256, 0.774, 0.929], ["O", "2i", 0.1786, 0.9205, 0.5893], ["O", "2i", 0.2497, 0.9241, 0.1628], ["O", "2i", 0.2542, 0.5647, 0.3911], ["O", "2i", 0.2813, 0.1908, 0.7543], ["O", "2i", 0.4835, 0.2707, 0.281]], "relaxed_in": "r²SCAN", "starting_structure": "a calculated one from the Materials Project"}, "ground_state": {"method": "r²SCAN", "program": "our DFT code", "energy_above_hull_meV_per_atom": 0, "magnetic_order_without_4f_moments": "none"}, "notes_on_the_results": {"notes": ["The crystal is so anisotropic that its polycrystal's shear modulus, and what follows from that, is only a rough guide."]}, "run_times": {"this_property": ["Our DFT code, r²SCAN relaxation in a fixed cell for the elastic constants, 13 runs (21 atoms, 80 k-points): from 20 s (3 steps) to 39 s (7 steps) on 16 vCPUs (AMD EPYC), summing to 7.2 min."]}}